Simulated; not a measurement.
{"formula": "BaF", "space_group": "R-3m", "property": "Bader charges", "method": {"name": "r²SCAN, with Bader's analysis of the density", "program": "our DFT code", "known_error": "In our tests on over 100 crystals, our DFT code's and VASP's mean charges of an element differed by 0.01 e in the median, and by about 0.3 e at most, in perchlorates, where our DFT code's match a calculation with all the electrons."}, "notes": ["Sites are numbered by element in the order of the structure's list, and are given only where an element's atoms differ by 0.05 e or more.", "A Bader charge is not an oxidation state: in a salt it's usually smaller, and in an alloy it also counts how the atoms share the space.", "Our own script averages the atoms' charges, and gives any maximum of the density on a bond between two like atoms of a non-metal or metalloid to those atoms.", "Electrons between the atoms, as in an electride, count as an atom's unless the density has a maximum there."], "values": {"mean_charges_e": {"Ba": 0.91, "F": -0.89}, "charges_of_unlike_sites_e": {"Ba1": 0.39, "Ba2": 1.43}, "mean_basin_volumes_Å3": {"Ba": 42.6, "F": 17.5}, "electrons_outside_the_atoms_per_formula_unit": 0.02}, "structure": {"cell": {"a": 4.479, "c": 20.911}, "sites": [["Ba", "3a", 0, 0, 0], ["Ba", "3b", 0, 0, 0.5], ["F", "6c", 0, 0, 0.1256]], "relaxed_in": "r²SCAN", "starting_structure": "a calculated one from the Alexandria database"}, "ground_state": {"method": "r²SCAN", "program": "our DFT code", "energy_above_hull_meV_per_atom": 90, "magnetic_order": "none"}, "notes_on_the_results": {"notes": ["The density has maxima away from the nuclei, whose 0.02 electrons per formula unit belong to no atom."]}, "run_times": {"this_property": ["Our DFT code, r²SCAN single point with Bader charges (4 atoms, 2,048 k-points): 17 s on 4 vCPUs (AMD EPYC)."]}}